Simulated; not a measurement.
{"formula": "SrIn2Se4", "space_group": "Fddd", "property": "point defect", "of": {"defect": "In on Se's site", "site": ["Se", "32h", 0.0178, 0.2514, 0.5889]}, "method": {"name": "r²SCAN+rVV10 supercell at one k-point, searched from several starting structures in PBEsol, corrected for its size, and set against HSE06's band edges", "program": "VASP 6.6.1, with our DFT code for the band edges and the permittivity, and pydefect 0.10.1 for the correction", "known_error": "This sort of defect wasn't checked systematically, but donors' levels deeper than 0.1 eV were 0.4 eV from measured ones on average, and anion vacancies' 0.6 eV; formation energies were 0.5 eV off for Schottky and Frenkel pairs, nearly all in halides, and a like calculation of neutral oxygen vacancies was 0.8 eV off."}, "notes": ["The remaining notes are on the crystal's structure and ground state.", "The gap in r²SCAN+rVV10 is typically 20 to 30% too narrow, by our tests."], "values": {"host_band_gap_eV": 2.55, "stable_charges": null, "transition_levels": [{"charges": "+3/+2", "above_valence_band_eV": null, "below_conduction_band_eV": null}, {"charges": "+2/+1", "above_valence_band_eV": 0.49, "below_conduction_band_eV": 2.06}, {"charges": "+1/0", "above_valence_band_eV": null, "below_conduction_band_eV": null}, {"charges": "0/-1", "above_valence_band_eV": null, "below_conduction_band_eV": null}], "formation_energy_with_fermi_level_at_valence_band_top_eV": {"+3": null, "+2": -0.11, "+1": 0.39, "0": null, "-1": 4.38, "-3": 9.96}, "formation_energy_with_fermi_level_in_mid_gap_eV": null, "growth_for_these_energies": {"favours_the_defect": "most", "chemical_potentials_from_elements_at_0_K_eV": {"In": -0.26, "Se": -1.05}, "in_equilibrium_with": ["solid SrSe from the Materials Project", "solid InSe from the Materials Project"]}, "opposite_growth": {"chemical_potentials_from_elements_at_0_K_eV": {"In": -1.83, "Se": 0.0}, "in_equilibrium_with": ["elemental Se", "solid SrSe from the Materials Project"], "adds_to_formation_energy_eV": 2.62}, "unpaired_electrons": {"+3": null, "+2": 1, "+1": 0, "0": 1, "-1": 0}}, "structure": {"origin_choice": 2, "cell": {"a": 13.551, "b": 21.907, "c": 21.977}, "sites": [["Sr", "8a", 0.125, 0.125, 0.125], ["Sr", "8b", 0.125, 0.125, 0.625], ["Sr", "16f", 0.125, 0.3722, 0.125], ["In", "32h", 0.0883, 0.0001, 0.9458], ["In", "32h", 0.1248, 0.2506, 0.4888], ["Se", "32h", 0.0014, 0.0901, 0.4999], ["Se", "32h", 0.0012, 0.3409, 0.2498], ["Se", "32h", 0.0094, 0.0014, 0.1577], ["Se", "32h", 0.0178, 0.2514, 0.5889]], "relaxed_in": "r²SCAN+rVV10", "starting_structure": "a calculated one from the Materials Project"}, "ground_state": {"method": "r²SCAN+rVV10", "program": "our DFT code", "energy_above_hull_meV_per_atom": 0, "magnetic_order": "none"}, "notes_on_the_results": {"notes": ["Charges from +3 to −3 were calculated, in a supercell of 56 atoms whose images lie 12.9 Å apart. There, at one mean-value k-point, away from Γ, VASP relaxed a range of defect structures with PBEsol, and then, with r²SCAN+rVV10, the best at each charge that the defect held. A relaxation stops, often at its first step in the second functional, once it is predicted to gain under 4 meV more in the first or 8 meV in the second, and that gain is counted. One that runs out of steps may have up to 50 meV left. The size correction (after Kumagai and Oba) uses a static permittivity of 8.7 to 11.7 by axis. Of three sites it is on the one that is lowest at a charge of −3, by 0.06 and 0.09 eV in PBEsol. Its other charges were started only there, and on another site its levels may differ. Of the four sites that Se has, only three were calculated.", "Aligned by the mean electrostatic potential, HSE06's valence-band top lies 0.26 eV below r²SCAN+rVV10's, and its conduction-band bottom 0.16 eV above r²SCAN+rVV10's, whose gap is 2.13 eV with the supercell's settings. Unless it is said below, a deep level stays put while those edges move, so its depth changes by that edge's shift.", "The charges' crossing (+1/−1) lies 2.00 eV above the valence-band top.", "At a charge of −1, it has 1 In at 2.96 Å, 5 Se at 3.05 to 3.61 Å and 2 Sr at 3.61 Å, where Se had 2 In at 2.55 to 2.63 Å and 2 Sr at 3.23 Å (of which 1 Sr is now 6.18 Å away and 1 In is now 4.38 Å away), and lies 3.0 Å off the site. At a charge of +1, it has 7 Se at 3.15 to 3.53 Å, 4 In at 3.30 to 3.81 Å and 2 Sr at 3.55 to 3.61 Å, where Se had 3 In at 2.55 to 3.82 Å and 2 Sr at 3.23 Å (of which 1 Sr is now 6.34 Å away and 1 In is now 4.78 Å away), and lies 3.4 Å off the site. At a charge of +2, with one unpaired electron and 42% of the atoms' spin on one In, it has 7 Se at 3.18 to 3.51 Å, 4 In at 3.28 to 3.85 Å and 2 Sr at 3.56 to 3.62 Å, where Se had 3 In at 2.55 to 3.82 Å and 2 Sr at 3.23 Å (of which 1 Sr is now 6.31 Å away and 1 In is now 5.82 Å away), and lies 3.4 Å off the site, and one In atom has moved 0.8 Å away from the defect's site. At a charge of +3, it has 2 Se at 2.64 to 2.72 Å and 2 In at 2.81 to 3.20 Å, where Se had 2 In at 2.55 to 2.63 Å and 2 Sr at 3.23 Å (of which 2 Sr are now 3.68 to 4.80 Å away), and lies 1.8 Å off the site, and one In atom has moved 1.2 Å away from the defect's site. At a charge of 0 the defect has the localised electron. 24% of its orbital is on one In, with 19% on another In and 25% in all on three Se, up to 5.2 Å away. The first In's 3 bonds to Se, of 2.59 to 2.68 Å, lengthen by 0.10 Å.", "At a charge of −3 it or the atoms near it can rearrange, but the best such structure that was found misses being stable by 0.48 eV where it comes nearest: it has 3 In at 2.73 to 3.01 Å, 1 Se at 2.86 Å and 1 Sr at 3.32 Å, where Se had 2 In at 2.55 to 2.63 Å and 2 Sr at 3.23 Å (of which 1 Sr is now 3.87 Å away), and lies 0.7 Å off the site, and one Se atom has moved 0.9 Å towards the defect's site.", "The following capture's numbers are only for information, and aren't settled, since the energy of one of its two charges isn't. At a charge of 0 the defect can capture a hole from the valence-band top, which frees 1.80 eV. The atoms then move, and give 0.42 eV to phonons, so the emission peaks at 1.38 eV. Of that relaxation, 0.09 eV is the correction for the cell's size, mostly for the ions' polarisation beyond it. The motion and its forces are only those within the cell. By the forces that set off that motion, the phonons' mean energy is 14 meV. That makes the band 0.18 eV wide at half its height in the cold, and 0.35 eV at 300 K. The classical barrier to capture and the Huang–Rhys factor are too sensitive to the small forces that were left on the initial structure to be given. Any error in HSE06's gap passes into these energies. Stiff modes rule the phonons' mean energy, so a Huang–Rhys factor made from it would be a lower bound. In our tests in GaN, this method's emission peaks were 0.15 to 0.9 eV too low.", "Its structures include those of a second search, for the crystal's doping limits, which chooses its own starting structures and charges. It also ran states on another site of Se, which are otherwise left out here. At charges of +4, +3 and +2 they would be more stable, so the stable charges and levels on that site may differ. The best structure at a charge of +1 came from the search for a trapped electron, one of whose distortions stays when the electron is taken out. That search was then made again. Each of those new best structures, as PBEsol had it, was also relaxed at the charges beside its own, which gave no clearly lower state in which the defect holds its charge. Such a structure was kept in place of the first search's only if r²SCAN+rVV10 put it over 0.05 eV lower, both with and without the size correction and the band edges' moves. As a check, the structure that traps the electron was relaxed in r²SCAN+rVV10 without it, at a charge of +1. It ended level with the state that is counted.", "Where this defect's charge is +3 or −3, an atom has left its site, or a carrier lies some way off, so the defect has no clear centre. The size correction's point charge is then put at whichever of several places, among the defect's parts, makes the correction largest. One point charge describes so extended a defect only roughly, so those energies and their levels are less sure.", "At a charge of 0 the electron is loosely trapped. In our tests such ones came out up to 1.1 eV deeper than in HSE06, so that charge's energy and levels aren't settled. That charge may be the lowest in mid-gap, so the energy there isn't settled. A separate search, for the crystal's doping limits, found this defect lower at a charge of +3, though perhaps on another site. So a stable charge or a level may be missing or wrong here.", "These numbers aren't settled, and are only for information. With the Fermi level at the valence-band top, the formation energy came out at 2.18 eV at a charge of 0. A localised carrier's energy is from an orbital of the distorted cell without it, and moves with its band edge from r²SCAN to HSE06. Counted from the valence-band top, the runs put the level (+1/0) at 1.80 eV and the level (0/−1) at 2.20 eV. In mid-gap the formation energy came out at 1.66 eV.", "With the Fermi level near enough to the valence-band top its energy is below zero, so it would form until it had pushed the Fermi level back.", "The size correction reaches 1.6 eV, so the energy at a charge of +3 is less sure. The charge +2 is stable by only 0.03 eV, which is within this method's error, so it may not be stable at all. No charge more positive than +3 was calculated, though it may reach one, so a level may be missing, and the formation energy too high. At a charge of −1, +1 and +2 it has moved so far that it is really an interstitial beside a vacancy. Only the nearest neighbours are listed, so longer bonds may be left out. HSE06 often makes so wide a gap too narrow, by a few tenths of an eV or, in the widest, by over 2 eV, so levels may lie further from one edge or both than is given, and one just inside the true gap may be missed. The edges' error also passes into the formation energies of charged states, and of those with a shallow or localised carrier.", "At some charges this defect may have a lower structure than the one that is described here, on this site or another. So the values that this is likeliest to change aren't given, and the others are for the structures that were found."]}, "run_times": {"this_property": ["Our DFT code, r²SCAN single point, 2 runs (56 atoms): 53 s (2×2×2 k-mesh) and 74 s (3×3×3 k-mesh) on 4 vCPUs (Intel Xeon 6975P-C).", "Our DFT code, r²SCAN single point with band energies, 3 runs (56 atoms): from 82 s (3×3×3 k-mesh, bands at 4 k-points) to 6.0 min (2×2×2 k-mesh, bands at 12 k-points) on 4 vCPUs, summing to 11 min.", "Our DFT code, HSE06 single point with band energies (56 atoms, 4 k-points, bands at 2 k-points): 10 min on 32 vCPUs (AMD EPYC).", "Our DFT code, r²SCAN DFPT Γ-point phonons, permittivity and Born charges with their ground state (56 atoms, 16 k-points, further k-points of its own for the field's response): 14 min on 16 vCPUs (AMD EPYC).", "pydefect, finite-size charge corrections, 74 runs: 2 to 4 s each on 4 vCPUs, summing to 2.6 min.", "A calculation may also rest on runs that weren't added for it.", "Its runs, timed or not, include those on the perfect crystal, and any on an element, but not those behind its hull of competing phases."]}}